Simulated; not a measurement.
{"formula": "TaPd6Au", "space_group": "P4/mmm", "property": "optical response and colour of a metal", "method": {"name": "r²SCAN", "program": "dft", "known_error": "In our tests on 21 metals, its reflectance near 633 nm missed the measured one by 4 percentage points in the median, but by 19 to 28 in copper, TiN and AuAl₂, and in an earlier test by 38 in VN."}, "notes": ["The spectrum is that of independent particles, without local fields or spin–orbit coupling. The free electrons' damping isn't calculated, but taken as 0.1 eV. The transitions between bands are smeared by 0.1 eV, and their lifetimes, which would smooth peaks and dips, are left out.", "A reflectance is a flat surface's at normal incidence, and the colour is that of its mirror reflection in daylight. They and ε are means over polarisations. The film is free-standing and has that mean ε, and the sunlight is AM1.5G. The sphere is far smaller than the wavelength, and a value for a range is a mean over photon energy.", "The lowest plasmon is taken as the first energy at which ε₁ rises through zero with an ε₂ under 2, or under 5 if that zero is sharp. The strongest peak of energy loss can lie far higher. Over 8 eV ε₁ often grazes zero, so the plasmon can be many eV wide, and another zero could have counted. Its energy hasn't been tested against measurement."], "structure": {"cell": {"a": 3.94, "c": 7.938}, "sites": [["Ta", "1a", 0, 0, 0], ["Pd", "1c", 0.5, 0.5, 0], ["Pd", "1d", 0.5, 0.5, 0.5], ["Pd", "4i", 0, 0.5, 0.2381], ["Au", "1b", 0, 0, 0.5]], "relaxed_in": "r²SCAN", "starting_structure": "a calculated one from the Alexandria database"}, "values": {"unscreened_plasma_energy_of_free_electrons_eV": 4.63, "least_unscreened_plasma_energy_over_polarisations_eV": 3.6, "polarisation_of_plasmon_and_onset": "across c", "lowest_plasmon_eV": 21.69, "interband_onset_eV": null, "reflectance_percent": {"450 nm": 63, "550 nm": 65, "633 nm": 65, "650 nm": 64}, "permittivity_at_633_nm": {"ε1": 4.7, "ε2": 46}, "interband_ε2": {"0.5 eV": 28, "0.75 eV": 17, "1 eV": 19, "1.25 eV": 25, "1.5 eV": 30, "2 eV": 45, "3 eV": 18, "5 eV": 6.4}, "colour_CIELAB": {"L*": 84, "a*": 0, "b*": 2, "C*": 2}, "sunlight_absorbed_by_an_opaque_piece_percent": 39, "daylight_through_a_10_nm_film_percent": 11, "width_of_hyperbolic_range_eV": 0.0, "absorption_of_a_small_sphere_in_water_um2_per_um3": {"400 to 700 nm": 10, "700 to 1350 nm": 3.3}, "mean_interband_ε2_from_800_to_2500_nm": 22}, "ground_state": {"method": "r²SCAN", "program": "dft", "energy_above_hull_meV_per_atom": 0, "magnetic_order": "none"}, "notes_on_the_results": {"notes": ["The free electrons' plasma energy is 4.63 eV (5.1 across c and 3.6 along c). The plasmon is given for light polarised across c, where the crystal conducts best. That polarisation's ε₁ first rises through zero at 0.92 eV, but with an ε₂ of 16 that is too damped to count as a plasmon. The lowest zero that is sharp, or has little loss, is the plasmon at 21.69 eV.", "Up to 8 eV, the mean ε₂ of the transitions between bands has a local peak of 45 at 1.9 eV. For light polarised across c, the ε₂ of the transitions between bands is already over 1 at 0.3 eV, the lowest energy that is looked at, so no onset is given. A clear window, in which it stays under 1 just above the plasmon, is looked for only where the plasmon lies under 5 eV.", "The absorption of a small sphere of it in water has no strong, clear peak between 0.5 and 5 eV, but rises to 84 μm² per μm³ by 5 eV. The sphere's plasmon needs ε₁ near −3.5 and a small ε₂.", "From 0.61 eV to 0.92 eV, ε₁ is negative for one polarisation and positive for another. But to count as hyperbolic it has to be larger in size than ε₂ in both, and no such range is 0.05 eV wide. Within that stretch it comes nearest at 0.83 eV, where ε is −9.8 + 17i across c and 17 + 29i along c."]}, "run_times": {"this_property": ["r²SCAN single point with independent-particle optics (8 atoms, 486 k-points, 144 bands, k·p interpolation between the k-points): 2.4 min on 4 vCPUs (AMD EPYC)."]}}